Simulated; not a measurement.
{"formula": "Ti4O7", "space_group": "P1", "property": "the band gap in the modified Becke–Johnson potential, a semilocal stand-in for a hybrid", "method": {"name": "the mBJ potential, starting from the crystal as relaxed in r²SCAN+U (U = 1.4 eV on Ti)", "program": "VASP 6.6.1", "run_in": "mBJ", "in_general": "Tran and Blaha's potential (2009) is made for gaps. It is self-consistent on the ground state's structure and magnetic order, without spin–orbit coupling. In our tests against measured gaps, it erred by 0.2 eV without bias for 29 common s–p semiconductors, where r²SCAN was 0.55 too low. mBJ averaged 0.7 too low for wide-gap insulators, 0.4 for empty d shells and 1.3 for copper(I). Open d shells can be far off. VASP gives the potential and its levels, and our own scripts find the band edges.", "caveats": ["The authors of mBJ fitted its two parameters to the measured band gaps of 23 solids, and this crystal may have been among them."]}, "structure": {"cell": {"a": 5.651, "b": 6.948, "c": 7.138, "alpha": 63.92, "beta": 71.25, "gamma": 75.47}, "sites": [["Ti", "1a", 0, 0, 0], ["Ti", "1a", 0.0019, 0.9982, 0.5052], ["Ti", "1a", 0.4323, 0.7323, 0.3201], ["Ti", "1a", 0.4498, 0.7482, 0.8139], ["Ti", "1a", 0.5157, 0.2787, 0.6556], ["Ti", "1a", 0.5365, 0.2651, 0.1543], ["Ti", "1a", 0.8978, 0.4734, 0.6713], ["Ti", "1a", 0.9143, 0.467, 0.1715], ["O", "1a", 0.0903, 0.701, 0.4903], ["O", "1a", 0.1259, 0.8873, 0.7602], ["O", "1a", 0.176, 0.2583, 0.7915], ["O", "1a", 0.2561, 0.4642, 0.0498], ["O", "1a", 0.3323, 0.8284, 0.0657], ["O", "1a", 0.3738, 0.0242, 0.3201], ["O", "1a", 0.5115, 0.4273, 0.3369], ["O", "1a", 0.5412, 0.5962, 0.6147], ["O", "1a", 0.6303, 0.9782, 0.6531], ["O", "1a", 0.6876, 0.2038, 0.8976], ["O", "1a", 0.7431, 0.5399, 0.9384], ["O", "1a", 0.802, 0.7434, 0.1792], ["O", "1a", 0.8828, 0.1532, 0.2176], ["O", "1a", 0.9146, 0.3208, 0.4752]], "relaxed_in": "r²SCAN+U (U = 1.4 eV on Ti)", "starting_structure": "a measured one from the Crystallography Open Database"}, "values": {"band_gap_in_mBJ_in_eV": 0.79, "excess_of_the_least_direct_gap_over_the_band_gap_in_mBJ_in_eV": 0.02}, "notes_on_the_results": {"notes": ["Band gap in mBJ, by VASP, on the structure and in the magnetic order that r²SCAN+U gave: 0.79 eV, indirect. The least direct gap is 0.81 eV. That is in the zone of the magnetic cell, which is twice as large as the crystal's primitive cell and folds its bands. It has no U, but was started by a run in r²SCAN with one, in the ground state's filling of the d orbitals, and kept that filling.", "The potential's strength c, which follows from the cell's mean of |∇ρ|/ρ, is 1.43. Becke and Johnson's own potential has c = 1.", "Band gap in r²SCAN+U itself, by our DFT code in the ground state: 0.64 eV, indirect.", "Moments within atomic spheres in mBJ: Ti 0.02 to 0.66 μB (r²SCAN+U has 0.03 to 0.61)."]}, "run_times": {"this_calculation": ["VASP, mBJ ground state and band-edge search, including its r²SCAN+U start (44 atoms, 48 k-points, spin-polarised): 7.0 h on 16 vCPUs (AMD EPYC)."]}}